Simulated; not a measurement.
{"formula": "BaCo2Ge2", "space_group": "Fddd", "property": "Bader charges", "method": {"name": "r²SCAN, with Bader's analysis of the density", "program": "our DFT code", "known_error": "In our tests on over 100 crystals, our DFT code's and VASP's mean charges of an element differed by 0.01 e in the median, and by about 0.3 e at most, in perchlorates, where our DFT code's match a calculation with all the electrons."}, "notes": ["A Bader charge is not an oxidation state: in a salt it's usually smaller, and in an alloy it also counts how the atoms share the space.", "Our own script averages the atoms' charges, and gives any maximum of the density on a bond between two like atoms of a non-metal or metalloid to those atoms.", "Electrons between the atoms, as in an electride, count as an atom's unless the density has a maximum there.", "The remaining notes are on the crystal's structure and ground state.", "r²SCAN puts the magnetic metals Cr, Fe and Co too low in energy beside many of their compounds, so one that has been made can seem unstable, most of all where that element is among its competing phases.", "r²SCAN can give a metal moments that are too large, or that the real one lacks, and can choose the wrong order."], "structure": {"origin_choice": 2, "cell": {"a": 6.388, "b": 10.47, "c": 11.808}, "sites": [["Ba", "8a", 0.125, 0.125, 0.125], ["Co", "16g", 0.125, 0.125, 0.5038], ["Ge", "16f", 0.125, 0.4486, 0.125]], "relaxed_in": "r²SCAN", "starting_structure": "a calculated one from the Alexandria database"}, "values": {"mean_charges_e": {"Ba": 1.27, "Co": -0.22, "Ge": -0.41}, "mean_basin_volumes_Å3": {"Ba": 25.4, "Co": 15.4, "Ge": 21.2}}, "ground_state": {"method": "r²SCAN", "program": "our DFT code", "energy_above_hull_meV_per_atom": 93, "magnetic_order": "antiferromagnetic"}, "notes_on_the_results": {"notes": ["The remaining notes are on the crystal's structure and ground state.", "Another structure of this formula, one from the Materials Project in space group I4/mmm, lies 40 meV per atom below the crystal."]}, "run_times": {"this_property": ["Our DFT code, r²SCAN single point with Bader charges (10 atoms, 8×8×8 k-mesh, spin-polarised): 70 s on 16 vCPUs (Intel Xeon)."]}}